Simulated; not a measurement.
{"material": "amorphous Ga₀.₅Si₀.₅O₁.₀₇N₀.₄₆ on monolayer MoS₂", "family": "amorphous insulators on monolayer channels", "design": {"channel": "MoS2", "host": "Si", "guest": "Ga", "share": 0.5, "nitrogen": 0.3}, "what": "one cell of amorphous Ga₀.₅Si₀.₅O₁.₀₇N₀.₄₆", "formula": "Ga25N23O53Si25", "method": "Quenched from the melt with the learned potential PET-MAD, which also gave the vibrations, and relaxed with its cell in r²SCAN (our DFT code). The gap with vibrations is from one snapshot, so its difference from the gap at rest is noisy. A gap is at Γ. It passes over one filled level for every 20 anions, and up to as many empty ones that are spread over fewer than ten atoms. The optical permittivity is from r²SCAN in VASP.", "check_against_measurements": {"summary": "This method failed its check, against 20 barriers for holes by photoemission on MoS₂ and WS₂ of one or more layers. A change of insulator was 1.31 eV off (root mean square), where 0.5 was allowed and predicting no change gives 1.28. The values were 1.0 eV off, and the worst, one each of TiO₂ and ZnO, 2.5 eV. Three changes of channel on silica were 0.95 eV off, against 0.57. Six conduction edges by internal photoemission were from 0.4 eV too low to 1.4 eV too high. These figures are from before hydrogen was tethered to the anions in the melt. The channel's gap, which the barrier for electrons subtracts, is unchecked, as are the density, the permittivity and the bonds.", "properties": {}}, "caveats": ["By our own rule, a cell is partly crystallised if its cations' strongest Bragg peak is over half a perfect crystal's. Glassy ones have 0.15 to 0.4 of it, and some lie between.", "The hybrid's gaps of these glasses can miss those of real films by about 2 eV either way. Silica's is 9.9 eV against a measured 8.9 (Afanas'ev and Stesmans, 2000)."], "quench_ps": 14.4, "partly_crystallised": false, "density_g_cm3": 3.607, "optical_permittivity_zz": 3.119, "gap_ev": {"r2scan": 2.731, "hse06": 3.748, "dielectric_dependent_pbe0": 5.145, "dielectric_dependent_pbe0_with_vibrations": 5.016}, "cations": {"Ga": {"anions_around": 3.92, "median_bond_angstrom": 1.908}, "Si": {"anions_around": 4.0, "median_bond_angstrom": 1.642}}, "largest_force_left_ev_angstrom": 0.049, "structure_from_learned_potential": {"lattice_angstrom": [[11.943, 0.0, 0.0], [0.0, 11.943, 0.0], [0.0, 0.0, 11.943]], "sites_fractional": [["Si", 0.682, 0.9333, 0.926], ["O", 0.3465, 0.4778, 0.6289], ["N", 0.5107, 0.0339, 0.6145], ["O", 0.3356, 0.1495, 0.7746], ["N", 0.7932, 0.466, 0.9047], ["O", 0.5532, 0.44, 0.8834], ["O", 0.0066, 0.131, 0.5594], ["Si", 0.9106, 0.0067, 0.869], ["N", 0.9315, 0.8661, 0.8197], ["O", 0.0218, 0.4238, 0.9202], ["O", 0.7258, 0.662, 0.7327], ["N", 0.5579, 0.58, 0.2035], ["N", 0.4942, 0.2894, 0.6941], ["N", 0.753, 0.8735, 0.5983], ["Ga", 0.601, 0.9115, 0.6021], ["O", 0.2865, 0.6776, 0.5822], ["Si", 0.2516, 0.216, 0.4234], ["Ga", 0.3919, 0.4826, 0.8915], ["Si", 0.9873, 0.1819, 0.6805], ["Si", 0.9212, 0.516, 0.8827], ["O", 0.1164, 0.2195, 0.7276], ["Si", 0.5643, 0.7603, 0.4169], ["Si", 0.5795, 0.3132, 0.9388], ["Ga", 0.1545, 0.3523, 0.8393], ["Si", 0.0116, 0.3239, 0.0228], ["Si", 0.0335, 0.5709, 0.6784], ["Ga", 0.4945, 0.9344, 0.0895], ["O", 0.952, 0.6271, 0.9542], ["O", 0.8065, 0.3387, 0.4807], ["Ga", 0.785, 0.8491, 0.4517], ["Ga", 0.0542, 0.8538, 0.7066], ["Ga", 0.238, 0.896, 0.8507], ["O", 0.1447, 0.4394, 0.4584], ["O", 0.9466, 0.4509, 0.3643], ["Si", 0.6816, 0.6002, 0.2714], ["Si", 0.4765, 0.698, 0.1994], ["Ga", 0.7745, 0.1307, 0.3068], ["N", 0.4759, 0.9987, 0.2393], ["O", 0.7235, 0.4102, 0.6677], ["O", 0.3271, 0.8896, 0.4905], ["Si", 0.825, 0.3897, 0.3577], ["N", 0.3442, 0.6267, 0.8535], ["Ga", 0.6008, 0.6706, 0.6428], ["N", 0.7322, 0.4716, 0.2918], ["Si", 0.3372, 0.5249, 0.1397], ["O", 0.7372, 0.8375, 0.0095], ["Ga", 0.3374, 0.7135, 0.9788], ["N", 0.5504, 0.7951, 0.1264], ["O", 0.8805, 0.2822, 0.019], ["N", 0.3451, 0.1008, 0.403], ["Si", 0.7716, 0.3446, 0.9714], ["Ga", 0.2805, 0.592, 0.7113], ["O", 0.0057, 0.5858, 0.5435], ["Ga", 0.2181, 0.405, 0.5864], ["Ga", 0.3676, 0.035, 0.5546], ["N", 0.6427, 0.8756, 0.3802], ["O", 0.0795, 0.9838, 0.4073], ["O", 0.3624, 0.4898, 0.2672], ["O", 0.9115, 0.2922, 0.6736], ["Si", 0.1147, 0.0954, 0.9684], ["O", 0.6584, 0.8739, 0.8059], ["O", 0.139, 0.7876, 0.4692], ["Ga", 0.2105, 0.895, 0.0933], ["Si", 0.0261, 0.1078, 0.4278], ["O", 0.4751, 0.2341, 0.918], ["O", 0.1236, 0.1907, 0.3834], ["O", 0.907, 0.1066, 0.3689], ["O", 0.9378, 0.0897, 0.7646], ["Ga", 0.7868, 0.8132, 0.7379], ["Ga", 0.0129, 0.7499, 0.8979], ["O", 0.341, 0.8743, 0.9868], ["O", 0.053, 0.6941, 0.7403], ["O", 0.6961, 0.263, 0.8889], ["O", 0.3039, 0.3078, 0.3401], ["O", 0.7224, 0.1905, 0.6167], ["Si", 0.4181, 0.3844, 0.3366], ["O", 0.6432, 0.6375, 0.988], ["O", 0.7203, 0.0181, 0.2155], ["Ga", 0.3293, 0.9517, 0.3305], ["O", 0.6581, 0.6599, 0.395], ["Si", 0.674, 0.7377, 0.0767], ["N", 0.213, 0.85, 0.7012], ["O", 0.9835, 0.8932, 0.5839], ["Si", 0.7877, 0.3091, 0.6128], ["O", 0.4775, 0.4195, 0.4521], ["O", 0.5733, 0.9948, 0.9775], ["O", 0.7882, 0.2787, 0.2725], ["Si", 0.4023, 0.2629, 0.8005], ["N", 0.0927, 0.6028, 0.3108], ["Si", 0.0461, 0.5224, 0.4268], ["O", 0.4574, 0.7425, 0.3307], ["N", 0.3102, 0.3633, 0.8376], ["Ga", 0.6472, 0.3524, 0.2242], ["N", 0.6507, 0.3645, 0.0618], ["O", 0.9213, 0.8236, 0.3887], ["Ga", 0.6903, 0.5051, 0.7821], ["O", 0.6199, 0.1053, 0.3726], ["O", 0.1823, 0.0418, 0.0743], ["N", 0.2322, 0.8583, 0.245], ["O", 0.2625, 0.2632, 0.5497], ["N", 0.1438, 0.4841, 0.7103], ["O", 0.9253, 0.5283, 0.7474], ["O", 0.1468, 0.8053, 0.9616], ["O", 0.4243, 0.4693, 0.0473], ["Ga", 0.1738, 0.7331, 0.3127], ["Ga", 0.5821, 0.516, 0.057], ["N", 0.1676, 0.0353, 0.8465], ["Si", 0.6154, 0.9855, 0.297], ["Ga", 0.5767, 0.1695, 0.6445], ["O", 0.2277, 0.0561, 0.6158], ["Ga", 0.099, 0.4974, 0.1954], ["O", 0.5548, 0.5364, 0.688], ["N", 0.1069, 0.2383, 0.9648], ["N", 0.3541, 0.6672, 0.1285], ["Si", 0.0256, 0.8721, 0.4601], ["O", 0.9886, 0.0372, 0.975], ["O", 0.213, 0.4951, 0.0974], ["Si", 0.2129, 0.1126, 0.7356], ["N", 0.5066, 0.2978, 0.2626], ["Si", 0.2502, 0.8044, 0.5697], ["Ga", 0.4734, 0.1535, 0.31], ["O", 0.0181, 0.384, 0.1437], ["N", 0.5313, 0.7716, 0.555], ["Ga", 0.4855, 0.4196, 0.6062], ["O", 0.7476, 0.6886, 0.1852], ["O", 0.7825, 0.0228, 0.9053]]}, "structure_after_r2scan": {"lattice_angstrom": [[11.971, -0.085, -0.23], [-0.085, 12.319, -0.275], [-0.23, -0.275, 11.297]], "sites_fractional": [["Si", 0.6765, 0.9274, 0.9337], ["O", 0.3627, 0.489, 0.6542], ["N", 0.5163, 0.0381, 0.6339], ["O", 0.3276, 0.149, 0.7803], ["N", 0.8091, 0.4633, 0.9052], ["O", 0.5517, 0.4404, 0.8669], ["O", 0.9916, 0.1279, 0.5587], ["Si", 0.9067, 0.0025, 0.8838], ["N", 0.9305, 0.8669, 0.8336], ["O", 0.0276, 0.3983, 0.9153], ["O", 0.7431, 0.6683, 0.7323], ["N", 0.5503, 0.5757, 0.204], ["N", 0.4862, 0.2872, 0.6802], ["N", 0.7615, 0.8929, 0.6053], ["Ga", 0.6079, 0.9181, 0.6357], ["O", 0.3037, 0.6914, 0.5538], ["Si", 0.2499, 0.2182, 0.4333], ["Ga", 0.3905, 0.4907, 0.85], ["Si", 0.9784, 0.1722, 0.6918], ["Si", 0.9408, 0.5008, 0.8785], ["O", 0.109, 0.204, 0.7427], ["Si", 0.5691, 0.7708, 0.4244], ["Si", 0.5781, 0.3203, 0.9214], ["Ga", 0.1744, 0.324, 0.8912], ["Si", 0.0037, 0.3112, 0.0274], ["Si", 0.0366, 0.5841, 0.6705], ["Ga", 0.4796, 0.9226, 0.0882], ["O", 0.9835, 0.6095, 0.9576], ["O", 0.8333, 0.344, 0.4858], ["Ga", 0.7879, 0.8629, 0.4515], ["Ga", 0.0528, 0.8539, 0.7136], ["Ga", 0.2398, 0.893, 0.8587], ["O", 0.1484, 0.4466, 0.4588], ["O", 0.9469, 0.4571, 0.3512], ["Si", 0.6748, 0.5987, 0.2803], ["Si", 0.4652, 0.6856, 0.2027], ["Ga", 0.7682, 0.1383, 0.3024], ["N", 0.4701, 0.9935, 0.2432], ["O", 0.7239, 0.4058, 0.6683], ["O", 0.3333, 0.8977, 0.495], ["Si", 0.8275, 0.3954, 0.3577], ["N", 0.3722, 0.6412, 0.8438], ["Ga", 0.6078, 0.6767, 0.645], ["N", 0.725, 0.4739, 0.302], ["Si", 0.3288, 0.5156, 0.1202], ["O", 0.7239, 0.8292, 0.0154], ["Ga", 0.3807, 0.716, 0.9862], ["N", 0.5222, 0.7713, 0.0986], ["O", 0.8736, 0.2724, 0.0108], ["N", 0.3455, 0.107, 0.4136], ["Si", 0.7716, 0.3462, 0.964], ["Ga", 0.2891, 0.6268, 0.6976], ["O", 0.0025, 0.5963, 0.5297], ["Ga", 0.223, 0.421, 0.6022], ["Ga", 0.3713, 0.0395, 0.5693], ["N", 0.644, 0.8776, 0.3732], ["O", 0.0732, 0.9869, 0.3966], ["O", 0.3529, 0.4696, 0.2488], ["O", 0.9059, 0.2807, 0.6956], ["Si", 0.1175, 0.0852, 0.9881], ["O", 0.6548, 0.8703, 0.8008], ["O", 0.1385, 0.7967, 0.4641], ["Ga", 0.2036, 0.8872, 0.0989], ["Si", 0.0224, 0.1078, 0.4213], ["O", 0.4724, 0.2417, 0.9135], ["O", 0.1226, 0.1879, 0.3874], ["O", 0.909, 0.1138, 0.3443], ["O", 0.9289, 0.0818, 0.7756], ["Ga", 0.7971, 0.8146, 0.7369], ["Ga", 0.0059, 0.7436, 0.9043], ["O", 0.3415, 0.8717, 0.9933], ["O", 0.0217, 0.705, 0.7371], ["O", 0.6924, 0.269, 0.8694], ["O", 0.2999, 0.2998, 0.341], ["O", 0.7199, 0.1977, 0.5965], ["Si", 0.41, 0.3765, 0.3282], ["O", 0.6439, 0.6252, 0.9756], ["O", 0.7082, 0.0227, 0.2106], ["Ga", 0.3287, 0.9569, 0.3353], ["O", 0.6565, 0.6669, 0.4077], ["Si", 0.6613, 0.7275, 0.0713], ["N", 0.2123, 0.8325, 0.7058], ["O", 0.9925, 0.9069, 0.5858], ["Si", 0.7931, 0.3088, 0.6146], ["O", 0.4705, 0.4285, 0.4471], ["O", 0.5659, 0.9824, 0.9817], ["O", 0.7782, 0.2835, 0.2709], ["Si", 0.3953, 0.2622, 0.7893], ["N", 0.1009, 0.6013, 0.2998], ["Si", 0.0519, 0.5252, 0.4174], ["O", 0.46, 0.7454, 0.3341], ["N", 0.3023, 0.3615, 0.8237], ["Ga", 0.6386, 0.3536, 0.2242], ["N", 0.6509, 0.3697, 0.0542], ["O", 0.9177, 0.8283, 0.3819], ["Ga", 0.7052, 0.5148, 0.7808], ["O", 0.618, 0.109, 0.3803], ["O", 0.1913, 0.0338, 0.094], ["N", 0.2378, 0.8521, 0.2501], ["O", 0.2547, 0.276, 0.5649], ["N", 0.161, 0.5334, 0.7007], ["O", 0.942, 0.5149, 0.737], ["O", 0.138, 0.8118, 0.9645], ["O", 0.4191, 0.4745, 0.0241], ["Ga", 0.1863, 0.7256, 0.3074], ["Ga", 0.5756, 0.5118, 0.0469], ["N", 0.1664, 0.0276, 0.8556], ["Si", 0.6112, 0.9893, 0.3009], ["Ga", 0.5805, 0.1743, 0.64], ["O", 0.2225, 0.0472, 0.615], ["Ga", 0.0998, 0.5006, 0.1748], ["O", 0.5746, 0.5422, 0.679], ["N", 0.1082, 0.2252, 0.9936], ["N", 0.3372, 0.6546, 0.1345], ["Si", 0.027, 0.8789, 0.4539], ["O", 0.9893, 0.0373, 0.9959], ["O", 0.2058, 0.4772, 0.0666], ["Si", 0.204, 0.1048, 0.7417], ["N", 0.502, 0.2902, 0.2592], ["Si", 0.2541, 0.8107, 0.5628], ["Ga", 0.4705, 0.1532, 0.3151], ["O", 0.0101, 0.386, 0.1465], ["N", 0.5405, 0.7842, 0.5694], ["Ga", 0.4925, 0.423, 0.6063], ["O", 0.732, 0.6879, 0.1906], ["O", 0.7793, 0.0134, 0.9233]]}, "run_times": ["r²SCAN and HSE06 on the channel in our DFT code, 2 runs (3 to 12 atoms): 8 to 30 s each on 16 vCPUs (AMD EPYC, Intel Xeon).", "melt, quench and vibrations of the glass with PET-MAD, 6 runs (126 atoms): 2,041 to 3,072 s each on 4 vCPUs (AMD EPYC).", "r²SCAN relaxation of the glass in our DFT code, 6 runs (126 atoms): 145 to 223 s each on 16 vCPUs (AMD EPYC).", "levels of the glass in our DFT code, once with HSE06 and twice with dielectric-dependent PBE0, 6 runs (126 atoms): 369 to 1,123 s each on 16 vCPUs (AMD EPYC, Intel Xeon).", "melt and quench of the film with PET-MAD, 16 runs (148 atoms): 1,185 to 3,159 s each on 4 vCPUs (AMD EPYC, Intel Xeon).", "relaxation of the sheet on the film with PET-MAD and D3, 16 runs (184 atoms): 229 to 668 s each on 4 vCPUs (AMD EPYC, Intel Xeon).", "r²SCAN+rVV10 relaxation of the stack in our DFT code, 16 runs (184 atoms): 61 to 153 s each on 16 vCPUs (AMD EPYC)."]}